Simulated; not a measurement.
{"formula": "K5NaI6", "space_group": "C2/m", "property": "refractive index and optical absorption", "method": {"name": "r²SCAN+rVV10 by independent particles, moved to HSE06's gap, without excitons, local fields, phonons or spin–orbit coupling", "program": "dft", "known_error": "In our tests on 54 crystals with direct gaps over 1.2 eV, it missed the refractive index measured below the gap by 3% on average, while Abbe numbers were about a quarter too high, and absorption near the edge was often only half the measured."}, "notes": ["The onsets rest on HSE06's gap, which is too narrow in such halides, and leave out excitons, which lower a real edge and so take back part of that error. In our tests on five, that gap lay from 1.5 eV under the measured edge of absorption to 0.3 above it.", "The remaining notes are on the crystal's structure and ground state.", "The gap of a halide in r²SCAN+rVV10 is typically 25 to 35% too narrow, by our tests.", "With spin–orbit coupling a gap in r²SCAN+rVV10 is usually too narrow, so it needn't be nearer the real one than the gap without."], "caution": "Some of these results are doubtful; see the notes after them.", "structure": {"cell": {"a": 8.468, "b": 14.659, "c": 8.459, "beta": 109.53}, "sites": [["K", "2a", 0, 0, 0], ["K", "4g", 0, 0.329, 0], ["K", "4h", 0, 0.1655, 0.5], ["Na", "2d", 0, 0.5, 0.5], ["I", "4i", 0.2627, 0, 0.7432], ["I", "8j", 0.2396, 0.3402, 0.7406]], "relaxed_in": "r²SCAN+rVV10", "starting_structure": "a calculated one from the Alexandria database"}, "values": {"refractive_index_at_long_wavelengths": 1.74, "electronic_permittivity": 3.04, "refractive_index_at_589_nm": 1.78, "birefringence_at_long_wavelengths": 0.0, "birefringence_at_589_nm": 0.0, "abbe_number": 27, "onset_of_direct_absorption_at_1_per_μm_eV": 4.94, "onset_above_band_gap_eV": 0.02, "onset_of_direct_absorption_at_10_per_μm_eV": 5.75, "direct_absorption_at_589_nm_per_μm": 0, "efficiency_of_an_ideal_solar_cell_0.5_μm_thick_by_direct_absorption_percent": 0.0}, "ground_state": {"method": "r²SCAN+rVV10", "program": "dft", "energy_above_hull_meV_per_atom": 8, "magnetic_order": "none"}, "notes_on_the_results": {"notes": ["Every transition is moved up by 0.43 eV, which makes the least direct gap 4.92 eV, as in HSE06. That is also its band gap.", "The transition across r²SCAN+rVV10's least direct gap, at Γ, is allowed: its Kane energy 2|p|²/m is 8.77 eV, as a mean over polarisations. That is summed over the 3 transitions within about 0.03 eV of the lowest.", "The polarisations' onsets lie close together: their spread, from where one reaches 1 per μm to where all do, is 0.01 eV.", "Up to 12 eV, the mean ε₂, smoothed by 0.1 eV, has peaks of 6.5 at 6.8 eV and 6.0 at 8.9 eV.", "Spin–orbit coupling, which is left out, narrows the least direct gap by 0.34 eV, and may move the onsets by as much."]}, "run_times": {"this_property": ["HSE06 single point with band energies (12 atoms, 18 k-points, bands at 4 k-points): 22 s on 16 vCPUs (Intel Xeon).", "r²SCAN+rVV10 single point with independent-particle optics (12 atoms, 36 k-points, 161 bands, k·p interpolation between the k-points): 2.5 min on 4 vCPUs (Intel Xeon).", "r²SCAN+rVV10 single point with independent-particle optics (12 atoms, 36 k-points, 1 k-point for the optics, 38 empty bands): 73 s on 4 vCPUs (Intel Xeon).", "Together these used 21 vCPU-minutes."]}}